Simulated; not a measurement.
{"formula": "Y2PtAu3", "space_group": "Pmm2", "property": "orbital make-up of the electronic states", "method": {"name": "r²SCAN, with Löwdin's projections of the states", "program": "our DFT code", "known_error": "In our tests on 61 crystals, our DFT code and VASP agreed within 0.05 eV on a centre and 1 point on a share nine times in ten, but another choice of orbitals often changes a share by 10 to 60% of itself, and typically moves a centre by 0.1 eV, or by 0.3 for an early metal's d and 0.7 for a metal's p."}, "notes": ["Our DFT code projects the states on free atoms' orbitals, made orthogonal by Löwdin's method, and our own script averages over energy, so counts and shares are approximate.", "A shell's centre is the mean energy of the middle 80% of its filled states, over all its element's atoms, and its marks are the means around their 10% and 90% points. Its count includes its share of the bonds, so a formally empty shell has one too.", "Energies are from the Fermi level, and states are counted down to −12 eV, or −17 for Y 4d. A shell may have gaps between its marks, so its centre is a mean and needn't be a level. Weight in a distant band can pull a mark far out, and the centre too.", "Densities of states are of both spins, and are converged to about 5%, except beside narrow peaks and in dips. Those at the Fermi level are averaged over about 0.1 eV, so beside a steep edge they take in its tail.", "The rest of the states lies in shells that aren't named, such as most elements' outer s, or in no orbital, as between the atoms. Most metals' empty p shells aren't projected on, so their neighbours' counts and shares take in part of that weight.", "The d shell of Y is wide enough to take in part of the neighbours' states, so its weight in the filled states and at the Fermi level can be too high.", "These states are calculated without spin–orbit coupling, which would split Au 5d and Pt 5d."], "structure": {"cell": {"a": 3.451, "b": 4.775, "c": 7.809}, "sites": [["Y", "1a", 0, 0, 0], ["Y", "1b", 0, 0.5, 0.4616], ["Pt", "1c", 0.5, 0, 0.3051], ["Au", "1c", 0.5, 0, 0.6489], ["Au", "1d", 0.5, 0.5, 0.1434], ["Au", "1d", 0.5, 0.5, 0.7997]], "relaxed_in": "r²SCAN", "starting_structure": "a calculated one from the Alexandria database"}, "values": {"filled_shells": {"Y 4d": {"electrons_per_atom": 2.0, "centre_eV": -2.9, "lower_mark_eV": -6.0, "upper_mark_eV": -0.2}, "Pt 5d": {"electrons_per_atom": 9.1, "centre_eV": -2.94, "lower_mark_eV": -5.2, "upper_mark_eV": -1.5}, "Au 5d": {"electrons_per_atom": 9.7, "centre_eV": -4.73, "lower_mark_eV": -6.1, "upper_mark_eV": -2.8}}, "states_at_the_fermi_level_per_eV_per_atom": 0.62, "mean_states_per_eV_per_atom_in_ranges_from_the_fermi_level": {"−1.5 to 0 eV": 0.45, "−0.3 to 0 eV": 0.58, "0 to 0.3 eV": 0.58, "0 to 1.5 eV": 0.57}, "shares_at_the_fermi_level_percent": {"Y 4d": 51, "Au 5d": 6, "Pt 5d": 6, "the rest": 38}, "states_at_the_fermi_level_per_eV_per_atom_of_its_element": {"Y 4d": 0.94, "Pt 5d": 0.2, "Au 5d": 0.071}}, "ground_state": {"method": "r²SCAN", "program": "our DFT code", "energy_above_hull_meV_per_atom": 120, "magnetic_order": "none"}, "notes_on_the_results": {"notes": ["Within 1.5 eV of the Fermi level the density of states, per eV and atom and averaged over about 0.1 eV, is highest (0.91) at the upper end of that range. Within 1.5 eV of the Fermi level it is lowest (0.34) at −0.95 eV."]}, "run_times": {"this_property": ["Our DFT code, r²SCAN single point with density of states (6 atoms, 400 k-points, 2,394-point k-mesh for the density of states): 43 s on 16 vCPUs (Intel Xeon)."]}}